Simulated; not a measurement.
{"formula": "YScNiRh", "space_group": "F-43m", "property": "plasma frequency and Fermi velocity", "method": {"name": "r²SCAN", "program": "The DFT code and BoltzTraP2 26.3.1", "known_error": "In our tests on 28 metals, its plasma frequencies missed the measured ones by 13% in the median and were mostly too high, most of all in the magnets Fe and FeSn, at 1.7 and 2.6 times the measured."}, "notes": ["BoltzTraP2 interpolated the bands from 256 irreducible k-points. The sums over the Fermi surface are at 300 K, without spin–orbit coupling. The plasma frequency is Drude's, unscreened. All electrons are taken to have one mean free path λ, which isn't calculated. Correlations that make electrons heavier are left out."], "values": {"plasma_frequency_eV": 5.74, "rms_fermi_velocity_1e5_m_per_s": 6.26, "resistivity_times_mean_free_path_1e-16_ohm_m2": 9.61}, "structure": {"cell": {"a": 6.591}, "sites": [["Y", "4a", 0, 0, 0], ["Sc", "4b", 0.5, 0.5, 0.5], ["Ni", "4c", 0.25, 0.25, 0.25], ["Rh", "4d", 0.75, 0.75, 0.75]], "relaxed_in": "r²SCAN", "starting_structure": "a calculated one from the Alexandria database"}, "ground_state": {"method": "r²SCAN", "program": "dft", "energy_above_hull_meV_per_atom": 93, "magnetic_order": "none"}, "notes_on_the_results": {"notes": ["On their own k-mesh, these sums have 0.58 states per eV and atom at the Fermi level."]}, "run_times": {"this_property": ["r²SCAN single point with band energies, 5 runs (4 atoms, 9×9×9 k-mesh): from 10 s (bands at 45 k-points) to 26 s (bands at 320 k-points) on 4 vCPUs, summing to 89 s.", "BoltzTraP2, band interpolation and Boltzmann transport, 3 runs (4 atoms, 3 bands): from 9 s (104 irreducible k-points) to 10 s (45 irreducible k-points) on 4 vCPUs (AMD EPYC), summing to 28 s.", "Together these used 7.8 vCPU-minutes."]}}